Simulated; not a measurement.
{"material": "amorphous Al₂Mg₂O₅ on monolayer MoTe₂", "family": "amorphous insulators on monolayer channels", "design": {"channel": "MoTe2", "host": "Al", "guest": "Mg", "share": 0.5, "nitrogen": 0}, "what": "one cell of amorphous Al₂Mg₂O₅", "formula": "Al28Mg28O70", "method": "Quenched from the melt with the learned potential PET-MAD, which also gave the vibrations, and relaxed with its cell in r²SCAN (our DFT code). The gap with vibrations is from one snapshot, so its difference from the gap at rest is noisy. A gap is at Γ. It passes over one filled level for every 20 anions, and up to as many empty ones that are spread over fewer than ten atoms. The optical permittivity is from r²SCAN in VASP.", "check_against_measurements": {"summary": "This method failed its check, against 20 barriers for holes by photoemission on MoS₂ and WS₂ of one or more layers. A change of insulator was 1.31 eV off (root mean square), where 0.5 was allowed and predicting no change gives 1.28. The values were 1.0 eV off, and the worst, one each of TiO₂ and ZnO, 2.5 eV. Three changes of channel on silica were 0.95 eV off, against 0.57. Six conduction edges by internal photoemission were from 0.4 eV too low to 1.4 eV too high. These figures are from before hydrogen was tethered to the anions in the melt. The channel's gap, which the barrier for electrons subtracts, is unchecked, as are the density, the permittivity and the bonds.", "properties": {}}, "caveats": ["By our own rule, a cell is partly crystallised if its cations' strongest Bragg peak is over half a perfect crystal's. Glassy ones have 0.15 to 0.4 of it, and some lie between.", "The hybrid's gaps of these glasses can miss those of real films by about 2 eV either way. Silica's is 9.9 eV against a measured 8.9 (Afanas'ev and Stesmans, 2000)."], "quench_ps": 14.1, "partly_crystallised": false, "density_g_cm3": 2.693, "optical_permittivity_zz": 2.596, "gap_ev": {"r2scan": 4.004, "hse06": 5.072, "dielectric_dependent_pbe0": 7.139, "dielectric_dependent_pbe0_with_vibrations": 6.797}, "cations": {"Al": {"anions_around": 4.0, "median_bond_angstrom": 1.769}, "Mg": {"anions_around": 4.429, "median_bond_angstrom": 2.006}}, "largest_force_left_ev_angstrom": 0.056, "structure_from_learned_potential": {"lattice_angstrom": [[11.584, 0.0, 0.0], [0.0, 11.584, 0.0], [0.0, 0.0, 11.584]], "sites_fractional": [["Al", 0.108, 0.8273, 0.4106], ["Mg", 0.741, 0.2358, 0.2793], ["O", 0.8322, 0.1651, 0.5751], ["O", 0.7773, 0.5876, 0.8577], ["Mg", 0.5717, 0.4588, 0.6298], ["Al", 0.3331, 0.427, 0.5012], ["O", 0.5761, 0.5402, 0.3398], ["Al", 0.708, 0.8975, 0.9218], ["Mg", 0.6074, 0.6419, 0.7817], ["O", 0.4411, 0.6119, 0.8659], ["O", 0.8338, 0.7455, 0.6845], ["O", 0.1011, 0.9201, 0.0287], ["Mg", 0.959, 0.8038, 0.0307], ["O", 0.3618, 0.0987, 0.5706], ["Al", 0.5954, 0.1372, 0.0561], ["O", 0.4042, 0.3743, 0.6313], ["Al", 0.8891, 0.2921, 0.6384], ["O", 0.9656, 0.2077, 0.7336], ["Al", 0.252, 0.9456, 0.9741], ["Mg", 0.0257, 0.9591, 0.8649], ["O", 0.4655, 0.4698, 0.084], ["O", 0.7866, 0.9119, 0.2597], ["Mg", 0.7385, 0.6209, 0.0324], ["O", 0.5983, 0.3207, 0.2455], ["O", 0.0968, 0.2949, 0.3195], ["O", 0.9696, 0.7558, 0.189], ["O", 0.3662, 0.3506, 0.8853], ["Mg", 0.2885, 0.076, 0.7485], ["Al", 0.6781, 0.0197, 0.2676], ["Mg", 0.4913, 0.739, 0.9708], ["O", 0.9339, 0.5539, 0.0546], ["Mg", 0.6552, 0.7933, 0.5654], ["O", 0.5825, 0.7003, 0.1024], ["O", 0.3516, 0.5729, 0.4736], ["O", 0.7033, 0.4616, 0.0622], ["Al", 0.0936, 0.2963, 0.4762], ["Al", 0.7542, 0.4351, 0.8092], ["O", 0.3674, 0.847, 0.9461], ["O", 0.6206, 0.3645, 0.4988], ["Al", 0.3937, 0.0395, 0.2114], ["O", 0.9862, 0.9476, 0.6848], ["O", 0.5693, 0.2761, 0.9992], ["Al", 0.8985, 0.6705, 0.8087], ["Mg", 0.8497, 0.155, 0.8527], ["Al", 0.9251, 0.8595, 0.2916], ["O", 0.0028, 0.5115, 0.2886], ["O", 0.2195, 0.2282, 0.7413], ["Al", 0.3, 0.642, 0.3441], ["O", 0.2271, 0.4821, 0.7523], ["Al", 0.3054, 0.3489, 0.7496], ["O", 0.7936, 0.405, 0.6657], ["Mg", 0.7056, 0.7883, 0.177], ["O", 0.7815, 0.6378, 0.2217], ["O", 0.2342, 0.5404, 0.9907], ["O", 0.2237, 0.6957, 0.764], ["O", 0.5284, 0.9746, 0.2631], ["Mg", 0.3653, 0.2273, 0.003], ["O", 0.6457, 0.7519, 0.3934], ["Al", 0.4752, 0.002, 0.6065], ["O", 0.9235, 0.2888, 0.1454], ["Al", 0.2092, 0.2265, 0.2366], ["O", 0.0656, 0.3346, 0.9714], ["O", 0.9915, 0.1174, 0.941], ["O", 0.9553, 0.8061, 0.4297], ["Al", 0.8433, 0.9004, 0.7004], ["Al", 0.9631, 0.363, 0.2748], ["O", 0.185, 0.4151, 0.4981], ["Mg", 0.5108, 0.8539, 0.37], ["Al", 0.1237, 0.5869, 0.7077], ["O", 0.6066, 0.4612, 0.7912], ["O", 0.3141, 0.5511, 0.2266], ["Mg", 0.8532, 0.3949, 0.0323], ["O", 0.4193, 0.7288, 0.3231], ["O", 0.1084, 0.153, 0.5099], ["O", 0.9692, 0.362, 0.5306], ["O", 0.1919, 0.9348, 0.8064], ["O", 0.2767, 0.3157, 0.1332], ["O", 0.0109, 0.5644, 0.8065], ["O", 0.4123, 0.3385, 0.4074], ["O", 0.5064, 0.8763, 0.5319], ["O", 0.0692, 0.931, 0.291], ["O", 0.2926, 0.114, 0.3062], ["Mg", 0.467, 0.9843, 0.8999], ["Al", 0.7106, 0.6198, 0.3546], ["O", 0.6164, 0.0157, 0.965], ["Mg", 0.0866, 0.2397, 0.8363], ["Mg", 0.0688, 0.5014, 0.9594], ["Mg", 0.0877, 0.5496, 0.4377], ["O", 0.0608, 0.643, 0.5839], ["O", 0.7046, 0.1205, 0.158], ["O", 0.7033, 0.1034, 0.3873], ["Mg", 0.9885, 0.0926, 0.6042], ["Mg", 0.1202, 0.8451, 0.6706], ["O", 0.969, 0.791, 0.8666], ["O", 0.8326, 0.3514, 0.3435], ["O", 0.4243, 0.9599, 0.7417], ["O", 0.5826, 0.1112, 0.5988], ["O", 0.7501, 0.9365, 0.5857], ["Mg", 0.903, 0.6899, 0.5398], ["O", 0.4541, 0.1256, 0.1085], ["Mg", 0.4761, 0.2336, 0.5408], ["Mg", 0.237, 0.058, 0.468], ["Al", 0.1374, 0.984, 0.1656], ["Al", 0.9318, 0.6089, 0.197], ["O", 0.2851, 0.9567, 0.1388], ["O", 0.583, 0.6349, 0.6128], ["Mg", 0.5008, 0.4378, 0.9131], ["O", 0.8052, 0.9763, 0.8296], ["Al", 0.7163, 0.0796, 0.5362], ["O", 0.8061, 0.5823, 0.4617], ["Al", 0.5894, 0.3802, 0.1091], ["Al", 0.2939, 0.5818, 0.8557], ["Mg", 0.3311, 0.8249, 0.7822], ["Al", 0.0224, 0.2145, 0.0549], ["O", 0.1167, 0.136, 0.1481], ["O", 0.1813, 0.8997, 0.5183], ["O", 0.8099, 0.3191, 0.888], ["O", 0.6095, 0.7985, 0.8583], ["O", 0.1633, 0.6938, 0.3688], ["Al", 0.3096, 0.4632, 0.1049], ["O", 0.3197, 0.0785, 0.9255], ["Mg", 0.4999, 0.6507, 0.4661], ["O", 0.7838, 0.8119, 0.0256], ["Mg", 0.4837, 0.6093, 0.2033], ["Al", 0.5496, 0.3907, 0.3677], ["Mg", 0.7937, 0.4192, 0.4893]]}, "structure_after_r2scan": {"lattice_angstrom": [[11.841, 0.109, -0.034], [0.109, 11.099, 0.192], [-0.034, 0.192, 11.998]], "sites_fractional": [["Al", 0.1002, 0.8229, 0.4086], ["Mg", 0.71, 0.235, 0.3035], ["O", 0.8255, 0.166, 0.5653], ["O", 0.8097, 0.5659, 0.8754], ["Mg", 0.6799, 0.4922, 0.5816], ["Al", 0.3328, 0.4211, 0.5002], ["O", 0.567, 0.5701, 0.3582], ["Al", 0.704, 0.8927, 0.9222], ["Mg", 0.5659, 0.6365, 0.77], ["O", 0.4169, 0.6545, 0.8402], ["O", 0.849, 0.7309, 0.6949], ["O", 0.1055, 0.9083, 0.0367], ["Mg", 0.9602, 0.773, 0.0333], ["O", 0.3604, 0.0842, 0.5669], ["Al", 0.5937, 0.1337, 0.0647], ["O", 0.3889, 0.3546, 0.6244], ["Al", 0.8787, 0.2988, 0.621], ["O", 0.9546, 0.2134, 0.7209], ["Al", 0.2516, 0.9392, 0.0026], ["Mg", 0.0411, 0.9449, 0.8668], ["O", 0.4692, 0.4767, 0.0549], ["O", 0.7826, 0.9102, 0.2588], ["Mg", 0.7091, 0.6437, 0.9877], ["O", 0.5936, 0.3504, 0.2436], ["O", 0.0991, 0.2882, 0.3101], ["O", 0.9597, 0.758, 0.1937], ["O", 0.3768, 0.3176, 0.8673], ["Mg", 0.279, 0.071, 0.7628], ["Al", 0.6665, 0.0087, 0.2803], ["Mg", 0.4848, 0.7329, 0.976], ["O", 0.9581, 0.5659, 0.0658], ["Mg", 0.6537, 0.7973, 0.5701], ["O", 0.5764, 0.7216, 0.1099], ["O", 0.3424, 0.5745, 0.473], ["O", 0.71, 0.4907, 0.0712], ["Al", 0.0879, 0.2899, 0.462], ["Al", 0.7566, 0.4326, 0.8147], ["O", 0.3663, 0.8521, 0.9618], ["O", 0.6715, 0.3737, 0.4596], ["Al", 0.3913, 0.0405, 0.2064], ["O", 0.9842, 0.9412, 0.6878], ["O", 0.5973, 0.2812, 0.0129], ["Al", 0.9146, 0.6567, 0.8162], ["Mg", 0.8532, 0.1511, 0.8487], ["Al", 0.9189, 0.8599, 0.2936], ["O", 0.9766, 0.4991, 0.3021], ["O", 0.2098, 0.2229, 0.7298], ["Al", 0.2979, 0.6492, 0.3452], ["O", 0.2353, 0.4778, 0.7509], ["Al", 0.3049, 0.3366, 0.7416], ["O", 0.7938, 0.4118, 0.6745], ["Mg", 0.7181, 0.7852, 0.166], ["O", 0.7795, 0.64, 0.2507], ["O", 0.2455, 0.5445, 0.9851], ["O", 0.2095, 0.6985, 0.7556], ["O", 0.5171, 0.9788, 0.2696], ["Mg", 0.2906, 0.2432, 0.9882], ["O", 0.6399, 0.784, 0.4062], ["Al", 0.471, 0.9977, 0.6298], ["O", 0.9601, 0.316, 0.1058], ["Al", 0.2116, 0.2294, 0.2305], ["O", 0.1247, 0.3127, 0.9532], ["O", 0.9976, 0.1144, 0.9282], ["O", 0.9521, 0.7989, 0.4282], ["Al", 0.8465, 0.8918, 0.7102], ["Al", 0.9725, 0.3457, 0.2471], ["O", 0.1879, 0.402, 0.48], ["Mg", 0.4968, 0.8806, 0.3986], ["Al", 0.1239, 0.5785, 0.7059], ["O", 0.6126, 0.4708, 0.8081], ["O", 0.3351, 0.5753, 0.2207], ["Mg", 0.8494, 0.423, 0.021], ["O", 0.4044, 0.7556, 0.3471], ["O", 0.1001, 0.1428, 0.5052], ["O", 0.9642, 0.3645, 0.5134], ["O", 0.1907, 0.9299, 0.7923], ["O", 0.276, 0.3334, 0.137], ["O", 0.0267, 0.5474, 0.8123], ["O", 0.4338, 0.3455, 0.4182], ["O", 0.4955, 0.8638, 0.5605], ["O", 0.0608, 0.9323, 0.2917], ["O", 0.2977, 0.119, 0.3018], ["Mg", 0.4495, 0.0126, 0.9297], ["Al", 0.7001, 0.6462, 0.372], ["O", 0.6137, 0.0101, 0.9713], ["Mg", 0.0786, 0.2393, 0.8154], ["Mg", 0.0848, 0.4898, 0.9693], ["Mg", 0.0866, 0.543, 0.4369], ["O", 0.0582, 0.6224, 0.5812], ["O", 0.6837, 0.1215, 0.1787], ["O", 0.6799, 0.0869, 0.4016], ["Mg", 0.9812, 0.0896, 0.6012], ["Mg", 0.1279, 0.8458, 0.6657], ["O", 0.9738, 0.782, 0.8755], ["O", 0.8525, 0.3007, 0.3098], ["O", 0.4262, 0.9728, 0.7674], ["O", 0.5781, 0.1074, 0.6077], ["O", 0.7515, 0.9306, 0.599], ["Mg", 0.9047, 0.685, 0.5482], ["O", 0.4458, 0.111, 0.0856], ["Mg", 0.4643, 0.2235, 0.5431], ["Mg", 0.235, 0.0524, 0.4699], ["Al", 0.1321, 0.9763, 0.1698], ["Al", 0.92, 0.6073, 0.2039], ["O", 0.2798, 0.9488, 0.1537], ["O", 0.59, 0.6368, 0.6104], ["Mg", 0.5138, 0.3856, 0.9069], ["O", 0.7957, 0.9712, 0.8276], ["Al", 0.7094, 0.0768, 0.5448], ["O", 0.7896, 0.5851, 0.4782], ["Al", 0.5973, 0.4024, 0.1064], ["Al", 0.2869, 0.5854, 0.8468], ["Mg", 0.3302, 0.8231, 0.8014], ["Al", 0.0413, 0.2115, 0.0331], ["O", 0.1254, 0.1361, 0.1397], ["O", 0.1757, 0.8898, 0.5116], ["O", 0.8169, 0.3151, 0.8956], ["O", 0.6223, 0.7645, 0.8758], ["O", 0.1567, 0.6863, 0.3614], ["Al", 0.328, 0.4817, 0.104], ["O", 0.2838, 0.0782, 0.9357], ["Mg", 0.4785, 0.6676, 0.4902], ["O", 0.7872, 0.8038, 0.0211], ["Mg", 0.4856, 0.6595, 0.2289], ["Al", 0.5578, 0.4105, 0.3694], ["Mg", 0.836, 0.426, 0.4139]]}, "run_times": ["r²SCAN and HSE06 on the channel in our DFT code, 2 runs (3 to 12 atoms): 17 to 235 s each on 16 vCPUs (AMD EPYC, Intel Xeon).", "melt, quench and vibrations of the glass with PET-MAD, 6 runs (126 atoms): 1,269 to 2,663 s each on 4 vCPUs (AMD EPYC, Intel Xeon).", "r²SCAN relaxation of the glass in our DFT code, 6 runs (126 atoms): 90 to 244 s each on 16 vCPUs (AMD EPYC, Intel Xeon).", "levels of the glass in our DFT code, once with HSE06 and twice with dielectric-dependent PBE0, 6 runs (126 atoms): 185 to 324 s each on 16 vCPUs (AMD EPYC).", "melt and quench of the film with PET-MAD, 16 runs (183 atoms): 3,259 to 4,164 s each on 4 vCPUs (AMD EPYC).", "relaxation of the sheet on the film with PET-MAD and D3, 16 runs (219 atoms): 639 to 955 s each on 4 vCPUs (AMD EPYC).", "r²SCAN+rVV10 relaxation of the stack in our DFT code, 16 runs (219 atoms): 109 to 239 s each on 16 vCPUs (AMD EPYC, Intel Xeon)."]}